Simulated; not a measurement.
{"formula": "MgMnGa4Se8", "space_group": "P-4", "property": "surface energy and band edges", "of": {"face": "(1 0 0)", "terminations": ["Se, with half a plane of Se at 0.12 Å and MnGa2 at 1.52 Å beneath it as cut", "Se, with half a plane of Se at 0.12 Å and MgGa2 at 1.54 Å beneath it as cut"]}, "method": {"name": "r²SCAN+rVV10 on a slab, with HSE06 for the band edges that are marked so", "program": "dft", "known_error": "Magnets with a gap are untested, and on ten faces of other crystals ionisation energies were on average 0.8 eV too low in r²SCAN and 0.4 eV off in HSE06, and up to 1.7 and 1.1 too low."}, "notes": ["The slab was started in the crystal's magnetic order, and no other was tried at the face.", "The band edges are the crystal's own, and leave out the face's states in the gap, which either side may hold.", "The moments are sizes, for each element's outermost atoms, however deep those lie. Each is within a sphere whose radius is about 0.4 of its atom's shortest bond, so a change in that bond at the face changes the value by that alone.", "The cut isn't flat, but goes round some atoms.", "The cut breaks 3.3 Ga–Se (2.41 Å), 1.6 Mg–Se (2.57 Å) and 1.6 Mn–Se (2.54 Å) bonds per nm², for the two new faces together.", "The slab's two sides differ, so its energy and stress are their means, and any pair of numbers is in the order of the terminations.", "The slab's atoms weren't shaken in DFT, so any distortion that orders the orbitals at the face may have been missed. In our tests with a U on six faces whose ions have a choice of orbitals, shaking lowered two surface energies, by 12 and 23%.", "The slab is bare and stoichiometric. A learned potential (PET-OMat) chose its cut and starting positions, from which r²SCAN+rVV10 relaxed it, with its middle held. A reconstruction may have been missed.", "The remaining notes are on the crystal's structure and ground state.", "Without a U, the gap in r²SCAN+rVV10 of a compound with moments on an open d shell can be several times too narrow.", "r²SCAN+rVV10 can choose the wrong magnetic order, or give one to a crystal that really has none."], "values": {"mean_surface_energy_J_per_m2": 0.68, "ionisation_energy_eV": [6.68, 6.71], "electron_affinity_eV": [4.47, 4.5], "ionisation_energy_hse06_eV": [7.11, 7.13], "electron_affinity_hse06_eV": [4.27, 4.28], "filled_surface_states_above_valence_top_eV": 0.71, "mean_tensile_surface_stress_averaged_over_directions_N_per_m": 0.1, "outer_atoms_move_out_from_slab_middle_A": [{"Se": 0.14}, {"Se": 0.18}], "moment_within_spheres_of_topmost_atoms_μB": [{"Mn": 4.21}, {"Mn": 4.26}], "their_moment_within_spheres_in_the_crystal_μB": [{"Mn": 4.28}, {"Mn": 4.28}]}, "structure": {"cell": {"a": 5.685, "c": 10.767}, "sites": [["Mg", "1a", 0, 0, 0], ["Mn", "1d", 0.5, 0.5, 0.5], ["Ga", "1b", 0, 0, 0.5], ["Ga", "1c", 0.5, 0.5, 0], ["Ga", "2g", 0, 0.5, 0.2508], ["Se", "4h", 0.2327, 0.2484, 0.634], ["Se", "4h", 0.2537, 0.73, 0.8636]], "relaxed_in": "r²SCAN+rVV10", "starting_structure": "a calculated one, made by putting other elements into a structure from the Materials Project or the Crystallography Open Database and relaxing it with the learned potential PET-OMat", "slab": {"atoms": 84, "thickness_A": 17.1, "surface_cell": {"a": 11.37, "b": 12.18, "gamma": 117.8}}}, "ground_state": {"method": "r²SCAN+rVV10", "program": "dft", "energy_above_hull_meV_per_atom": 0, "magnetic_order": "antiferromagnetic"}, "run_times": {"this_property": ["The learned potential PET-OMat, first guess at the structure, which DFT may not use (28 atoms): 9 s on 4 vCPUs (AMD EPYC).", "The learned potential PET-OMat, screening and relaxations of candidate slabs, 5 runs: from 80 s (at most 96 atoms, 1 face) to 3.0 min (at most 96 atoms, 7 faces) on 16 vCPUs (AMD EPYC), summing to 10 min.", "r²SCAN+rVV10 single point, 26 runs (spin-polarised): from 15 s (28 atoms, 24 k-points) to 6.2 min (84 atoms, 8 k-points, cell with vacuum) on 16 vCPUs, summing to 70 min.", "r²SCAN+rVV10 single point, 5 runs (spin-polarised, cell with vacuum): from 8.2 min (140 atoms, 20 k-points) to 27 min (84 atoms, 50 k-points) on 32 vCPUs, summing to 86 min.", "r²SCAN+rVV10 relaxation in a fixed cell, 8 runs (spin-polarised, cell with vacuum): from 67 s (56 atoms, 4 k-points, 5 steps) to 14 min (140 atoms, 4 k-points, 10 steps) on 16 vCPUs (AMD EPYC), summing to 37 min.", "r²SCAN+rVV10 single point with band energies, 5 runs (spin-polarised): from 13 s (28 atoms, 12 k-points, bands at 1 k-point) to 21 min (140 atoms, 4 k-points, bands at 14 k-points, cell with vacuum) on 16 vCPUs (AMD EPYC), summing to 70 min.", "HSE06 single point with band energies (28 atoms, 12 k-points, bands at 3 k-points, spin-polarised): 1.8 min on 32 vCPUs (AMD EPYC).", "HSE06 single point, 4 runs (spin-polarised, cell with vacuum): from 4.5 min (56 atoms, 2 k-points) to 11 min (84 atoms, 2 k-points) on 16 vCPUs (AMD EPYC), summing to 29 min.", "Together these used 104 vCPU-hours.", "These runs were for 7 cuts of its faces together."]}}